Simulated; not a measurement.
{"formula": "Hf2TiPd4Sb4", "space_group": "I-42m", "property": "spin–orbit splittings at the band edges", "method": {"name": "r²SCAN with spin–orbit coupling", "program": "dft", "known_error": "In our tests on 11 semiconductors with no atom heavier than tellurium, r²SCAN's split-off energies were typically 5% under the measured ones (in Carrier and Wei, arXiv:cond-mat/0403409), while its gaps are usually too narrow, and its spin splittings have had only one test against measurement (Sakano et al., arXiv:1205.3005)."}, "notes": ["The bands, and so the gap, were made self-consistent with spin–orbit coupling, with no atom moved.", "Coordinates of k are in the reciprocal axes of the conventional cell."], "caution": "The crystal's structure or ground state is in some doubt; see the notes after the results.", "values": {"r²SCAN_gap_without_the_coupling_eV": 0.7, "r²SCAN_gap_with_the_coupling_eV": 0.69, "valence_top_at": "near k = (0.5, 0.49, 0)", "conduction_bottom_at": "near k = (0.05, 0.05, 1)", "valence_spin_splitting_meV": 1, "valence_spin_splitting_coefficient_α_eV_Å": 0.08, "conduction_spin_splitting_meV": 18, "conduction_spin_splitting_coefficient_α_eV_Å": 0.36}, "structure": {"cell": {"a": 6.278, "c": 12.354}, "sites": [["Hf", "4d", 0, 0.5, 0.25], ["Ti", "2a", 0, 0, 0], ["Pd", "8i", 0.2343, 0.2343, 0.1268], ["Sb", "4c", 0, 0.5, 0], ["Sb", "4e", 0, 0, 0.2635]], "relaxed_in": "r²SCAN", "starting_structure": "a calculated one from the Open Quantum Materials Database"}, "ground_state": {"method": "r²SCAN", "program": "dft", "energy_above_hull_meV_per_atom": 4, "magnetic_order": "none"}, "notes_on_the_results": {"notes": ["Without the coupling, neither edge is a threefold level that lies clear of the other bands, so no split-off energy is given.", "Spins at the valence edge: the band's two branches lie within 1 meV of each other. Near the zone-boundary point k = (0.5, 0.5, 0) they part by 2αk, with a linear coefficient α of 0.08 eV Å along [1 −1 0], under 0.05 along [1 1 0], and next to nothing at right angles to both. The spins keep mostly to one axis, along [1 1 0]. Their component along it makes up 90% of their squared length, with each direction of k weighted by its splitting squared. The points that are equivalent to it, or nearly, have other axes, and over them all the share is 50%. Rashba's pattern makes up 80% of the spins' squared length, with the same weights.", "Spins at the conduction edge: the band's two branches lie 18 meV apart. The edge lies 0.074 Å⁻¹ from the zone-boundary point k = (0, 0, 1), where time reversal makes them meet, and 16 meV lower than the band there. Near that point they part by 2αk, with a linear coefficient α of 0.36 eV Å across [0 0 1] and next to nothing along it. The spins turn the opposite way to k as k goes round the point, in Dresselhaus's pattern. Their component along any one axis makes up at most 50% of their squared length, with each direction of k weighted by its splitting squared. Rashba's pattern makes up 0% of the spins' squared length, with the same weights.", "The remaining notes are on the crystal's structure and ground state.", "Without spin–orbit coupling, a narrow gap in r²SCAN of a compound of Sb, Te, Hg or Tl can be too wide as well as too narrow."]}, "run_times": {"this_property": ["r²SCAN+SOC single point with band energies (11 atoms, 75 k-points, with a search for the band edges over many further k-points): 90 s on 16 vCPUs (AMD EPYC)."]}}